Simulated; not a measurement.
{"formula": "Mg4GeSi", "space_group": "P4/mmm", "property": "band gap", "method": {"name": "HSE06, without phonons or spin–orbit coupling, but for the values that name the coupling", "program": "dft"}, "values": {"band_gap_eV": 0.44, "gap_type": "indirect", "valence_top_at": "Γ", "conduction_bottom_at": "M", "least_direct_gap_eV": 0.53, "least_direct_gap_at": "Γ", "band_gap_with_spin_orbit_eV": 0.4}, "structure": {"cell": {"a": 4.491, "c": 6.352}, "sites": [["Mg", "4i", 0, 0.5, 0.2507], ["Ge", "1a", 0, 0, 0], ["Si", "1d", 0.5, 0.5, 0.5]], "relaxed_in": "r²SCAN", "starting_structure": "a calculated one from the Open Quantum Materials Database"}, "ground_state": {"method": "r²SCAN", "program": "dft", "energy_above_hull_meV_per_atom": 0, "band_gap_eV": 0.33, "magnetic_order": "none"}, "notes_on_the_results": {"notes": ["The gap with spin–orbit coupling is HSE06's, less the 0.04 eV that the coupling takes from the gap in r²SCAN on this structure."], "on_the_method": {"known_error": "In our tests on 27 semiconductors to which it gave under 1 eV, HSE06 missed the measured gap by 0.2 eV on average."}}, "run_times": {"this_property": ["HSE06 single point with band energies (6 atoms, 108 k-points, bands at 2 k-points): 17 s on 16 vCPUs (AMD EPYC).", "r²SCAN+SOC single point with band energies (6 atoms, 108 k-points, with a search for the band edges over many further k-points): 8 s on 16 vCPUs (AMD EPYC).", "Together these used 6.7 vCPU-minutes.", "Of these, the runs added for a study of the band edges with spin–orbit coupling (methods run: r²SCAN+SOC) used 2.1 vCPU-minutes.", "A calculation may also rest on runs that weren't added for it."]}}